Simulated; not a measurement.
{"kind": "a ferroelectric domain wall in a random alloy", "material": "Al₀.₇₉₆Sc₀.₂₀₄N", "phase": "wurtzite (P6₃mc), whose non-polar parent has flat hexagonal layers. That phase is assumed, and needn't be the stable one, nor switch in practice", "condition": "on its own relaxed lattice", "wall": "180° wall on (21-30), an IDB* with a kink every 2½ cells, whose step moves those kinks", "method": "Plane-wave PAW DFT at 0 K, with no applied field and no zero-point energy, in the DFT code, whose builds are named with the runs below. The main method is r²SCAN+rVV10, on whose forces the structures were relaxed. The periodic cell has 216 sites and two walls, and is 28 Å long. It holds one random arrangement (number 1), with the guests spread evenly over the planes, and its lattice is the single domain's, relaxed in the host's shape. The wall's energy is the mean of four walls, from two cells in which the domains have changed places, so that the alloy's local preference for either domain cancels. One wall was then put at four places, 1.0 Å apart, which climbing elastic bands join. The learned potential PET-MAD proposed starts and steps. It relaxed 6 shaken copies of each single domain, 11 of each place of the wall and several starting paths for each band, and DFT tried the lowest. A copy of a single domain in which a row had reversed wasn't counted, though in a rich alloy one can be lower. The values in r²SCAN, PBEsol, LDA and HSE06 are single points on the main method's structures, stretched as each one's lattice of the pure host is, which tend to agree better than separate relaxations would. In a rich alloy the pure host's stretch leaves the other methods under stress. The DFT code's energies are on a shifted 2×2×1 k-mesh, at a cutoff of 540 eV (510 in HSE06). Its search for lower electronic states was on for each of those points, which were closed shells, without spin. Each step reverses only two columns, so its barrier goes by the few cations in those, and no mean is given.", "numerical_checks": "One arrangement in a small cell is only a sample. Along one series of AlScN the wall's energy strayed from a smooth trend by up to about 20%. Barriers hold only for the cell that is named, since in AlN eight lone defects' effects on one changed by 100% of their mean size, on average, in a cell of twice the area.", "series": ["The 180° wall on (21-30), an IDB* with a kink every 2½ cells, whose step moves those kinks, in AlN alloyed with Sc, in arrangement 1, changing the share of its Al that is replaced", "The 180° wall on (21-30), an IDB* with a kink every 2½ cells, whose step moves those kinks, in AlN with about 21% of its Al replaced, in arrangement 1, changing the guests"], "lab_check": "No measured barrier or binding energy was found, nor any directly measured wall energy, so those are unchecked. The main method met five of six marks on walls' structure and gap, which were set beforehand. At GaN's (10-10) wall one domain's Ga layers lie 7.5 pm along c from the other's N layers, against a measured 8 ± 1 (7% less), and the wall expands by 4.7 pm, against 0 ± 4, which is the miss (1.7% of the planes' spacing; Labat et al., doi:10.1021/acsnano.5b03857). That plane is lower than (11-20), as is seen. The gap there is unchanged within 0.4%, where luminescence suggests a fall of 0.55% (arXiv:1607.04036). That met its mark only barely, so small changes of a gap shouldn't be trusted. In GaN with 31% Sc, the steps between facing columns are 2% larger for the metals, and 15% smaller for N, than those imaged in a film that its authors modelled at that share (arXiv:2312.08645).", "wall_energy_mJ_per_m2": {"r²SCAN+rVV10": 230, "r²SCAN": 220, "PBEsol": 218, "LDA": 229, "HSE06": 218}, "agreement": "The methods agree on the sign of the wall's energy, and span 5% of the largest value.", "frame": "The wall lies in the xy plane, with the domain A above it and B below, and a step moves it upwards, so that B grows. From the non-polar parent, A's cations are shifted against its anions towards +x, and B's towards −x, and at a 90° wall both towards +z as well. A row is a line of atoms along x.", "steps": [{"band": 1, "cations_in_the_rows_that_reverse": {"Al": 3, "Sc": 1}, "barrier_upwards_and_downwards_eV": {"r²SCAN+rVV10": [0.791, 0.643], "r²SCAN": [0.798, 0.656], "PBEsol": [0.72, 0.599], "LDA": [0.743, 0.619], "HSE06": [0.784, 0.643]}}, {"band": 2, "cations_in_the_rows_that_reverse": {"Al": 3, "Sc": 1}, "barrier_upwards_and_downwards_eV": {"r²SCAN+rVV10": [0.735, 0.91], "r²SCAN": [0.75, 0.918], "PBEsol": [0.668, 0.824], "LDA": [0.682, 0.847], "HSE06": [0.739, 0.908]}}, {"band": 3, "cations_in_the_rows_that_reverse": {"Al": 3, "Sc": 1}, "barrier_upwards_and_downwards_eV": {"r²SCAN+rVV10": [0.664, 0.677], "r²SCAN": [0.654, 0.674], "PBEsol": [0.607, 0.602], "LDA": [0.643, 0.633], "HSE06": [0.629, 0.646]}}], "in_r²SCAN+rVV10": {"lattice_Å": {"a": 3.195, "c": 5.014}, "shift_between_the_domains_as_a_share_of_the_pure_host's": 0.96, "wall's_area_in_the_cell_Å2": 84.8, "pure_host's_wall_energy_mJ_per_m2": 292, "bonds_and_charges": {"about": "An ion's neighbours are the counter-ions within 1.27 times the mean of its three shortest bonds.", "in_a_single_domain": {"Al": {"ions_by_number_of_neighbours": {"4": 86}, "shortest_mean_longest_bond_Å": [1.846, 1.903, 1.978], "least_and_most_Bader_charge": [2.49, 2.5]}, "N": {"least_and_most_Bader_charge": [-2.5, -1.99]}, "Sc": {"ions_by_number_of_neighbours": {"4": 22}, "shortest_mean_longest_bond_Å": [2.014, 2.06, 2.108], "least_and_most_Bader_charge": [1.87, 1.9]}}, "within_2.9_Å_of_the_walls": {"Al": {"ions_by_number_of_neighbours": {"4": 38}, "shortest_mean_longest_bond_Å": [1.832, 1.9, 2.001], "least_and_most_Bader_charge": [2.49, 2.5]}, "N": {"least_and_most_Bader_charge": [-2.5, -2.0]}, "Sc": {"ions_by_number_of_neighbours": {"4": 10}, "shortest_mean_longest_bond_Å": [1.997, 2.059, 2.136], "least_and_most_Bader_charge": [1.86, 1.9]}}}}, "gap_on_the_k-mesh,_which_misses_Γ,_in_a_single_domain_and_with_the_walls_eV": {"r²SCAN+rVV10": [4.4, 4.27], "HSE06": [5.35, 5.21]}, "structure_in_r²SCAN+rVV10": {"about": "The atoms within 2.9 Å of the plane where the domains were joined, in Å.", "cell": [[10.027, 0.0, 0.0], [0.0, 8.453, 0.0], [0.072, 2.947, 28.302]], "atoms": ["Al -0.407 2.423 -2.790", "N 2.654 2.402 -2.866", "Al 4.568 2.494 -2.864", "N 7.731 2.445 -2.826", "Al 2.070 4.155 -2.491", "N 0.170 4.217 -2.454", "Al 7.093 4.202 -2.431", "N 5.189 4.221 -2.402", "Al -0.506 7.868 -1.725", "N 2.701 7.972 -1.832", "Sc 4.748 7.822 -1.807", "N 7.564 7.851 -1.743", "Al 2.105 1.227 -1.489", "N 0.158 1.195 -1.438", "Al 7.101 1.257 -1.516", "N 5.216 1.312 -1.621", "Al -0.410 4.851 -0.755", "N 2.660 4.651 -0.787", "Al 4.574 4.785 -0.709", "N 7.690 4.831 -0.760", "Sc 2.207 6.618 -0.405", "N 0.078 6.646 -0.413", "Al 7.069 6.548 -0.402", "N 5.095 6.513 -0.258", "Al 0.305 1.807 0.364", "N 2.298 1.761 0.360", "Sc 5.092 1.819 0.355", "N 7.200 1.894 0.241", "Al 2.731 3.552 0.740", "N -0.298 3.563 0.667", "Al 7.791 3.592 0.675", "N 4.633 3.723 0.830", "Al 0.226 7.257 1.380", "N 2.126 7.333 1.496", "Al 5.289 7.148 1.509", "N 7.193 7.098 1.360", "Al 2.764 0.580 1.822", "N -0.219 0.616 1.743", "Sc 7.723 0.585 1.717", "N 4.689 0.449 1.896", "Al 0.228 4.157 2.382", "N 2.103 4.040 2.431", "Al 5.319 4.198 2.492", "N 7.226 4.166 2.404", "Sc 2.738 5.970 2.856", "N -0.331 5.954 2.612", "Al 7.786 5.965 2.699", "N 4.807 5.972 2.883"]}, "run_times": ["r²SCAN+rVV10 relaxation of the unit cell, with starts or steps proposed by the learned potential PET-MAD, and its Berry phases (4 atoms): 26 s on 8 vCPUs (AMD EPYC).", "r²SCAN+rVV10 relaxations and elastic bands of a clean wall in the DFT code, with starts or steps proposed by the learned potential PET-MAD (108 atoms): 710 s on 8 vCPUs (AMD EPYC).", "r²SCAN+rVV10 single points, with a search for lower electronic states (108 atoms): 142 s on 8 vCPUs (AMD EPYC).", "r²SCAN+rVV10 relaxations of the alloy's two single domains, in the DFT code, with starts or steps proposed by the learned potential PET-MAD (216 atoms): 313 s on 8 vCPUs (AMD EPYC).", "r²SCAN+rVV10 relaxations of the alloy with the wall at one place, in the DFT code, with starts or steps proposed by the learned potential PET-MAD, 5 runs (216 atoms): 195 to 222 s each on 8 vCPUs (AMD EPYC).", "r²SCAN+rVV10 elastic bands of one step of the wall, in the DFT code, with starts or steps proposed by the learned potential PET-MAD, 3 runs (216 atoms): 1,606 to 1,912 s each on 8 vCPUs (AMD EPYC).", "r²SCAN+rVV10 single points, with a search for lower electronic states (216 atoms): 1,940 s on 16 vCPUs (Intel Xeon).", "r²SCAN relaxation of the unit cell, with starts or steps proposed by the learned potential PET-MAD, and its Berry phases (4 atoms): 22 s on 8 vCPUs (AMD EPYC).", "r²SCAN single points, with a search for lower electronic states (216 atoms): 785 s on 16 vCPUs (AMD EPYC).", "PBEsol relaxation of the unit cell, with starts or steps proposed by the learned potential PET-MAD, and its Berry phases (4 atoms): 20 s on 8 vCPUs (AMD EPYC).", "PBEsol single points, with a search for lower electronic states (216 atoms): 186 s on 16 vCPUs (AMD EPYC).", "LDA relaxation of the unit cell, with starts or steps proposed by the learned potential PET-MAD, and its Berry phases (4 atoms): 17 s on 8 vCPUs (AMD EPYC).", "LDA single points, with a search for lower electronic states (216 atoms): 182 s on 16 vCPUs (AMD EPYC).", "HSE06 relaxation of the unit cell, with starts or steps proposed by the learned potential PET-MAD (4 atoms): 19 s on 8 vCPUs (AMD EPYC).", "HSE06 single points, with a search for lower electronic states (216 atoms): 145 s on one H200."]}